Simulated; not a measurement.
{"formula": "Mg5ZnGa2", "space_group": "P6_3/mmc", "property": "optical response and colour of a metal", "method": {"name": "r²SCAN", "program": "dft", "known_error": "In our tests on 21 metals, its reflectance near 633 nm missed the measured one by 4 percentage points in the median, but by 19 to 28 in copper, TiN and AuAl₂, and in an earlier test by 38 in VN."}, "notes": ["The spectrum is that of independent particles, without local fields or spin–orbit coupling. The free electrons' damping isn't calculated, but taken as 0.1 eV. The transitions between bands are smeared by 0.1 eV, and their lifetimes, which would smooth peaks and dips, are left out.", "A reflectance is a flat surface's at normal incidence, and the colour is that of its mirror reflection in daylight. They and ε are means over polarisations. The film is free-standing and has that mean ε, and the sunlight is AM1.5G. The sphere is far smaller than the wavelength, and a value for a range is a mean over photon energy.", "The lowest plasmon is taken as the first energy at which ε₁ rises through zero with an ε₂ under 2, or under 5 if that zero is sharp. The strongest peak of energy loss can lie far higher. Over 8 eV ε₁ often grazes zero, so the plasmon can be many eV wide, and another zero could have counted. Its energy hasn't been tested against measurement."], "structure": {"cell": {"a": 4.627, "c": 17.487}, "sites": [["Mg", "2c", "1/3", "2/3", 0.25], ["Mg", "4e", 0, 0, 0.1568], ["Mg", "4f", "1/3", "2/3", 0.0524], ["Zn", "2d", "1/3", "2/3", 0.75], ["Ga", "4f", "1/3", "2/3", 0.6061]], "relaxed_in": "r²SCAN", "starting_structure": "a calculated one from the Alexandria database"}, "values": {"unscreened_plasma_energy_of_free_electrons_eV": 4.71, "least_unscreened_plasma_energy_over_polarisations_eV": 3.89, "polarisation_of_plasmon_and_onset": "across c", "lowest_plasmon_eV": 12.13, "interband_onset_eV": null, "reflectance_percent": {"450 nm": 79, "550 nm": 76, "633 nm": 72, "650 nm": 71}, "permittivity_at_633_nm": {"ε1": -8.1, "ε2": 60}, "interband_ε2": {"0.5 eV": 34, "0.75 eV": 21, "1 eV": 45, "1.25 eV": 42, "1.5 eV": 29, "2 eV": 57, "3 eV": 11, "5 eV": 2.1}, "plasmonic_quality_−ε1/ε2_at_633_nm": 0.13, "colour_CIELAB": {"L*": 90, "a*": -2, "b*": -2, "C*": 3}, "sunlight_absorbed_by_an_opaque_piece_percent": 31, "daylight_through_a_10_nm_film_percent": 7, "width_of_hyperbolic_range_eV": 0.06, "absorption_of_a_small_sphere_in_water_um2_per_um3": {"400 to 700 nm": 6.2, "700 to 1350 nm": 3.6}, "mean_interband_ε2_from_800_to_2500_nm": 34}, "ground_state": {"method": "r²SCAN", "program": "dft", "energy_above_hull_meV_per_atom": 52, "magnetic_order": "none"}, "notes_on_the_results": {"notes": ["The free electrons' plasma energy is 4.71 eV (5.1 across c and 3.9 along c). The plasmon is given for light polarised across c, where the crystal conducts best. That polarisation's ε₁ first rises through zero at 1.26 eV, but with an ε₂ of 18 that is too damped to count as a plasmon. The lowest zero that is sharp, or has little loss, is the plasmon at 12.13 eV.", "Up to 8 eV, the mean ε₂ of the transitions between bands has local peaks of 46 at 1.1 eV and 63 at 1.9 eV. For light polarised across c, the ε₂ of the transitions between bands is already over 1 at 0.3 eV, the lowest energy that is looked at, so no onset is given. A clear window, in which it stays under 1 just above the plasmon, is looked for only where the plasmon lies under 5 eV.", "At 633 nm, by axis, ε is 2.7 + 64i across c and −29 + 52i along c. Depending on the polarisation, it reflects 70% across c and 77% along c, a contrast of 7 points.", "Between 0.5 and 5 eV, a small sphere of it in water absorbs with its most prominent peak at 1.29 eV, where its cross-section for each volume is 5.4 μm² per μm³ and ε is 1.9 + 17i for the polarisation that absorbs most. By 5 eV that cross-section has risen further, to 114. The sphere's plasmon needs ε₁ near −3.5 and a small ε₂.", "From 0.65 eV to 0.71 eV the crystal is hyperbolic: ε₁ is negative for one polarisation and positive for another, and in both larger in size than ε₂. The loss matters least at 0.67 eV, where ε is −38 + 32i across c and 27 + 22i along c. Its lower end is set by the positive ε₁, and just beyond it ε is 21 + 23i along c. Its upper end is set by the negative ε₁, and just beyond it ε is −28 + 28i across c."]}, "run_times": {"this_property": ["r²SCAN single point with independent-particle optics (16 atoms, 300 k-points, 183 bands, k·p interpolation between the k-points): 1.8 min on 4 vCPUs (Intel Xeon)."]}}